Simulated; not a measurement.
{"formula": "TaPt3", "space_group": "P2_1/m", "property": "relaxed structure and ground state", "method": {"name": "r²SCAN", "program": "VASP 6.6.1", "in_general": "The crystal is relaxed with density functional theory in VASP, a plane-wave PAW code, using r²SCAN, a meta-GGA functional, with spin. DFT starts from a learned potential's guess (PET-MAD or PET-OMat) where that lies near the starting structure, and from the starting structure too where the guess goes far. A few collinear magnetic orders are tried wherever a moment survives, and the relaxation keeps the starting symmetry unless such an order lowers it. All this is at 0 K, for perfectly ordered crystals, without zero-point energy, spin–orbit coupling, a Hubbard U or long-range dispersion forces. VASP gives the energies, forces and stresses, and our own optimiser moves the atoms and the cell, with the stress corrected for the finite cutoff."}, "structure": {"cell": {"a": 4.892, "b": 5.56, "c": 9.324, "beta": 100.61}, "sites": [["Ta", "2e", 0.1211, 0.25, 0.3776], ["Ta", "2e", 0.2875, 0.25, 0.8726], ["Pt", "2e", 0.7075, 0.25, 0.1282], ["Pt", "2e", 0.8929, 0.25, 0.6243], ["Pt", "4f", 0.2085, 0.0014, 0.1227], ["Pt", "4f", 0.3802, -0.0013, 0.6257]], "relaxed_in": "r²SCAN", "starting_structure": "a measured one from the Crystallography Open Database", "before_relaxation": {"space_group": "P2_1/m", "cell": {"a": 4.869, "b": 5.537, "c": 9.267, "beta": 100.59}, "sites": [["Ta", "2e", 0.125, 0.25, 0.375], ["Ta", "2e", 0.2917, 0.25, 0.875], ["Pt", "2e", 0.7083, 0.25, 0.125], ["Pt", "2e", 0.875, 0.25, 0.625], ["Pt", "4f", 0.2083, 0, 0.125], ["Pt", "4f", 0.375, 0, 0.625]]}}, "values": {"volume_Å3_per_atom": 15.58, "density_g_per_cm3": 20.41, "formation_energy_eV_per_atom": -0.769, "cohesive_energy_eV_per_atom": 6.98, "band_gap_eV": 0.0, "magnetic_order": "none"}, "measured": ["Measured at an unlisted temperature: a = 4.869 Å, b = 5.537 Å, c = 9.267 Å and β = 100.59° (Transactions of the Metallurgical Society of AIME 233, 855, 1965; COD 1523695). The relaxed volume is 1.5% larger. In the measured cell, the relaxed fractional coordinates put every atom within 0.09 Å of its measured place."], "notes_on_the_results": {"notes": ["Relaxed TaPt₃: space group P2_1/m, 16 atoms in the primitive cell, 15.58 Å³ per atom, 20.41 g/cm³", "Neighbours: Ta1 has 12 Pt at 2.74 to 2.85 Å [anticuboctahedron]. Ta2 has 12 Pt at 2.73 to 2.85 Å [cuboctahedron]. Pt1 has 8 Pt (2 at 2.78, 2 at 2.80 and 4 at 2.82 Å) and 4 Ta (2 at 2.78, 1 at 2.79 and 1 at 2.85 Å) [cuboctahedron]. Pt2 has 4 Ta (1 at 2.73, 1 at 2.74 and 2 at 2.78 Å) and 8 Pt at 2.76 to 2.87 Å [anticuboctahedron]. Pt3 has 8 Pt at 2.77 to 2.86 Å and 4 Ta at 2.80 to 2.85 Å [cuboctahedron]. Pt4 has 8 Pt at 2.76 to 2.87 Å and 4 Ta (2 at 2.80 and 2 at 2.81 Å) [anticuboctahedron]. The shortest Ta–Ta distance is 3.92 Å.", "Formation energy: −0.769 eV per atom, from bcc Ta (space group Im-3m) and fcc Pt (space group Fm-3m).", "Cohesive energy: 6.98 eV per atom, from free atoms. The elements' own are Ta 7.90, Pt 5.65. These all leave out spin–orbit coupling, which usually lowers a free atom's energy more than a bound one's, and so would probably lower the crystal's cohesive energy by up to about 0.51 eV per atom.", "Magnetism: no moments. No lower state came from starting with parallel spins.", "Band gap (r²SCAN): none, so it is a metal. The density of states at the Fermi level, averaged over about 0.1 eV, is 0.32 per eV per atom."]}, "run_times": {"this_calculation": ["The learned potential PET-MAD, first guess at the structure, which DFT may not use (16 atoms): 11 s on 4 vCPUs (AMD EPYC).", "VASP, r²SCAN single point (16 atoms, 24 k-points, spin-polarised, light settings): 8.0 min on 4 vCPUs (AMD EPYC).", "VASP, r²SCAN single point, 3 runs (16 atoms): from 5.3 min (108 k-points, light settings) to 7.9 min (108 k-points, spin-polarised, light settings) on 16 vCPUs, summing to 20 min.", "The learned potential PET-OMat, finite-difference Hessian to precondition DFT's relaxation (16 atoms): 9 s on 4 vCPUs (Intel Xeon).", "VASP, r²SCAN relaxation (16 atoms, 90 k-points, 3 steps): 16 min on 16 vCPUs (AMD EPYC).", "VASP, r²SCAN single point with band energies (16 atoms, 192 k-points, bands at 168 k-points): 18 min on 16 vCPUs (Intel Xeon).", "Together these used 15 vCPU-hours."]}}